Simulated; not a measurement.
{"formula": "Ca4RhN", "space_group": "C2/c", "property": "electric field gradients and quadrupole couplings", "method": {"name": "r²SCAN", "program": "dft", "known_error": "In our tests on 74 crystals, 83 quadrupole couplings of various elements lay typically 10% from the measured ones, and within 25% four times in five, though small ones can be far off."}, "notes": ["The gradients are for atoms at rest. Vzz is the tensor's principal value of largest size. A coupling is the size of eQVzz/h, for the isotope's tabulated quadrupole moment Q (Stone, IAEA, INDC(NDS)-0833, 2021). A site's number counts its element's sites in the structure's order."], "caution": "Some of these results are doubtful; see the notes after them.", "structure": {"cell": {"a": 8.322, "b": 13.917, "c": 6.259, "beta": 126.74}, "sites": [["Ca", "8f", 0.1451, 0.1966, 0.1502], ["Ca", "8f", 0.2404, 0.035, 0.7155], ["Rh", "4e", 0, 0.6365, 0.25], ["N", "4e", 0, 0.0721, 0.25]], "relaxed_in": "r²SCAN", "starting_structure": "a calculated one from the Alexandria database"}, "values": {"sites": {"Ca1": {"Vzz_1e21_V_per_m2": -5.95, "asymmetry": 0.47, "isotope": "43Ca", "quadrupole_coupling_size_MHz": 5.87, "highest_NQR_line_MHz": 1.23}, "Ca2": {"Vzz_1e21_V_per_m2": -3.78, "asymmetry": 0.79, "isotope": "43Ca", "quadrupole_coupling_size_MHz": 3.73, "highest_NQR_line_MHz": 0.746}, "Rh": {"Vzz_1e21_V_per_m2": 4.87, "asymmetry": 0.1}, "N": {"Vzz_1e21_V_per_m2": -0.82, "asymmetry": 0.93, "Vzz_axis": "along c", "isotope": "14N", "quadrupole_coupling_size_MHz": 0.404, "highest_NQR_line_MHz": 0.397}}}, "ground_state": {"method": "r²SCAN", "program": "dft", "energy_above_hull_meV_per_atom": 102, "magnetic_order": "none"}, "notes_on_the_results": {"notes": ["By Löwdin's projections, N's p orbital along the axis of Vzz holds 1.46 electrons, and the two across it 1.44 each on average. These counts move charge from anions to cations, so they compare only between sites with like neighbours, and to about 0.03 electron. In our tests an imbalance of under 0.2 electron followed the gradient poorly.", "At Ca1, Ca2 and Rh, a coarser mesh of k-points may change the gradient by up to a quarter, or by 0.04 × 10²¹ V/m² where it is small.", "Where the asymmetry is near 1, Vzz's sign and axis say little."]}, "run_times": {"this_property": ["r²SCAN single point with electric field gradients, 2 runs (12 atoms): 11 s (300 k-points) and 16 s (720 k-points) on 16 vCPUs (AMD EPYC).", "r²SCAN single point (12 atoms, 300 k-points): 18 s on 16 vCPUs (AMD EPYC).", "Together these used 12 vCPU-minutes."]}}